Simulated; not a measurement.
{"formula": "ScPO4", "space_group": "I4_1/amd", "property": "phonon spectrum", "method": {"name": "harmonic phonons by finite displacements in r²SCAN", "program": "The DFT code for the forces and phonopy 4.13 for the interpolation, with our own scripts for the force constants and sums", "known_error": "In our tests of r²SCAN on insulators without moments, the highest optical frequency at Γ, without any longitudinal shift, was typically 1.3% from the measured one (91 crystals) and the entropy at 298 K 1.2% (62), with nine in ten within about 6 and 4%, but one soft polar mode was 30% too low."}, "notes": ["The force constants are from frozen waves at 4 distinct wavevectors, on a superlattice that is at least 10 Å across.", "The LO–TO splitting is from Born charges and ε∞ found by perturbation theory with r²SCAN.", "The optical frequencies at Γ are without the shift of the longitudinal modes.", "The sums over the modes are given whether or not the crystal survives to each temperature, and leave out anharmonicity and thermal expansion.", "An instability between the calculated wavevectors could be missed, as could a weak one to a uniform strain.", "The Debye temperature is that of a Debye spectrum with the same mean frequency, and can lie far from the usual one, which rests on the sound waves.", "The dispersion's lines are in the reciprocal axes of the conventional cell, and run from Γ up to the wave that doubles the primitive cell. A point with * is interpolated, which is least sure for the lowest branches, and can make a real mode imaginary. At ζ = 0 the longitudinal modes have their shift for that direction.", "Wavevectors q are in the reciprocal axes of the conventional cell.", "The remaining notes are on the crystal's structure and ground state.", "The gap in r²SCAN is typically 20 to 30% too narrow, by our tests."], "structure": {"origin_choice": 2, "cell": {"a": 6.591, "c": 5.793}, "sites": [["Sc", "4a", 0, 0.75, 0.125], ["P", "4b", 0, 0.25, 0.375], ["O", "16h", 0, 0.0698, 0.2065]], "relaxed_in": "r²SCAN", "starting_structure": "a measured one from the Crystallography Open Database"}, "values": {"has_imaginary_modes": false, "highest_frequency_cm-1": 1203, "optical_frequencies_at_gamma_cm-1": [124, 184, 184, 231, 231, 241, 261, 273, 273, 320, 326, 326, 326, 345, 353, 353, 430, 472, 500, 500, 562, 585, 585, 642, 663, 987, 987, 998, 1019, 1034, 1034, 1072, 1081], "highest_longitudinal_frequency_at_gamma_cm-1": 1203, "frequencies_at_zone_boundary_cm-1": {"q = (0, 0, 1)": [114, 114, 194, 194, 230, 230, 240, 240, 250, 250, 251, 251, 326, 326, 329, 329, 329, 329, 363, 363, 498, 498, 524, 524, 594, 594, 659, 659, 980, 980, 1002, 1002, 1051, 1051, 1129, 1129], "q = (1/2, 0, 1/2)": [150, 152, 171, 177, 178, 180, 224, 231, 262, 293, 297, 305, 306, 318, 321, 347, 349, 352, 365, 400, 492, 523, 528, 542, 558, 565, 664, 685, 996, 997, 1000, 1022, 1028, 1030, 1072, 1183], "q = (1/2, 1/2, 0)": [164, 164, 178, 178, 221, 221, 229, 229, 246, 246, 273, 273, 303, 303, 318, 318, 342, 342, 381, 381, 524, 524, 538, 538, 564, 564, 664, 664, 1004, 1004, 1004, 1004, 1083, 1083, 1096, 1096]}, "dispersion_cm-1": {"(ζ, 0, 0)": {"ζ = 0": [0, 0, 0, 124, 184, 184, 231, 231, 241, 261, 273, 320, 326, 326, 326, 341, 345, 353, 410, 430, 472, 500, 521, 562, 585, 585, 642, 663, 987, 998, 1019, 1034, 1034, 1072, 1081, 1133], "ζ = 1/2*": [76, 126, 177, 190, 209, 218, 221, 235, 247, 250, 268, 290, 309, 314, 320, 325, 337, 349, 359, 403, 505, 506, 531, 546, 566, 591, 655, 671, 984, 999, 1009, 1021, 1042, 1072, 1099, 1129], "ζ = 1": [114, 114, 194, 194, 230, 230, 240, 240, 250, 250, 251, 251, 326, 326, 329, 329, 329, 329, 363, 363, 498, 498, 524, 524, 594, 594, 659, 659, 980, 980, 1002, 1002, 1051, 1051, 1129, 1129]}, "(ζ, ζ, 0)": {"ζ = 0": [0, 0, 0, 124, 184, 184, 231, 231, 241, 261, 273, 320, 326, 326, 326, 341, 345, 353, 410, 430, 472, 500, 521, 562, 585, 585, 642, 663, 987, 998, 1019, 1034, 1034, 1072, 1081, 1133], "ζ = 1/4*": [91, 103, 128, 152, 199, 207, 216, 240, 252, 256, 269, 302, 306, 309, 332, 334, 348, 349, 380, 416, 495, 518, 533, 550, 564, 583, 652, 665, 990, 997, 1014, 1024, 1055, 1080, 1081, 1125], "ζ = 1/2": [164, 164, 178, 178, 221, 221, 229, 229, 246, 246, 273, 273, 303, 303, 318, 318, 342, 342, 381, 381, 524, 524, 538, 538, 564, 564, 664, 664, 1004, 1004, 1004, 1004, 1083, 1083, 1096, 1096]}, "(0, 0, ζ)": {"ζ = 0": [0, 0, 0, 124, 184, 184, 231, 231, 241, 261, 273, 273, 320, 326, 326, 345, 353, 353, 430, 472, 500, 500, 505, 562, 585, 585, 663, 668, 987, 987, 998, 1019, 1034, 1034, 1081, 1203], "ζ = 1/2*": [132, 132, 161, 169, 169, 180, 180, 249, 265, 271, 308, 308, 316, 320, 320, 334, 356, 356, 387, 408, 492, 518, 518, 536, 564, 564, 663, 679, 995, 995, 1006, 1008, 1028, 1028, 1066, 1195], "ζ = 1": [114, 114, 194, 194, 230, 230, 240, 240, 250, 250, 251, 251, 326, 326, 329, 329, 329, 329, 363, 363, 498, 498, 524, 524, 594, 594, 659, 659, 980, 980, 1002, 1002, 1051, 1051, 1129, 1129]}}, "density_of_states": {"bin_width_cm-1": 100, "percent_of_modes": [1, 13, 19, 21, 4, 15, 6, 0, 0, 5, 14, 3, 0]}, "mean_frequency_cm-1": 506, "mean_frequency_by_element_cm-1": {"Sc": 277, "P": 650, "O": 527}, "debye_temperature_of_the_mean_frequency_K": 970, "widest_gap_cm-1": 295, "branch_groups": [{"branches": 26, "range_cm-1": [0, 594], "kinetic_energy_percent": {"O": 66, "Sc": 23, "P": 12}}, {"branches": 2, "range_cm-1": [642, 685], "kinetic_energy_percent": {"O": 69, "P": 28}}, {"branches": 8, "range_cm-1": [980, 1203], "kinetic_energy_percent": {"O": 70, "P": 30}}], "zero_point_energy_meV_per_atom": 94.1, "vibrational_free_energy_meV_per_atom": {"50 K": 94, "100 K": 93, "200 K": 88, "298 K": 77, "600 K": 11, "1000 K": -127}, "vibrational_entropy_J_per_K_mol_atoms": {"50 K": 0.3, "100 K": 2.3, "200 K": 8.2, "298 K": 13.8, "600 K": 27.1, "1000 K": 38.7}, "isochoric_heat_capacity_J_per_K_mol_atoms": {"50 K": 1.1, "100 K": 5.2, "200 K": 12.0, "298 K": 16.0, "600 K": 21.5, "1000 K": 23.5}, "isochoric_specific_heat_at_298_K_J_per_g_K": 0.687, "mean_on_site_force_constant_N_per_m": {"Sc": 236, "P": 1010, "O": 355}, "rms_displacement_along_one_axis_at_298_K_Å": {"Sc": 0.062, "P": 0.056, "O": 0.077}, "rms_displacement_along_one_axis_at_0_K_Å": {"Sc": 0.04, "P": 0.037, "O": 0.054}, "rms_displacement_by_axis_at_298_K_Å": {"Sc": {"c": 0.057, "perpendicular to c": 0.064}, "P": {"c": 0.049, "perpendicular to c": 0.059}, "O": {"c": 0.068, "perpendicular to c": 0.081}}}, "measured": ["Measured: heat capacity 93.05 J/(mol K) (298 K).", "Measured: heat capacity 15.51 J/(K·mol of atoms) (298 K)."], "ground_state": {"method": "r²SCAN", "program": "dft", "energy_above_hull_meV_per_atom": 0, "magnetic_order": "none"}, "notes_on_the_results": {"notes": ["The zone's boundary is listed only where a wave doubles the cell. The softest mode there has 40% of its kinetic energy on Sc, 39% on O and 21% on P, and moves the atoms mostly perpendicular to c. Sc moves furthest."]}, "run_times": {"this_property": ["r²SCAN single point, 9 runs (12 atoms, 128 k-points): 5 to 10 s each on 4 vCPUs (AMD EPYC), summing to 83 s.", "r²SCAN single point, 19 runs (24 atoms): from 10 s to 40 s (both of those: 64 k-points) on 16 vCPUs (Intel Xeon), summing to 5.0 min.", "r²SCAN DFPT permittivity and Born charges with their ground state (12 atoms, 72 k-points, further k-points of its own for the field's response): 6 s on 4 vCPUs (AMD EPYC).", "phonopy, phonon spectrum and thermal properties from given force constants (12 atoms): 4 s on 4 vCPUs (AMD EPYC).", "phonopy, phonon density of states from given force constants (12 atoms): 3 s on 4 vCPUs (AMD EPYC).", "phonopy, phonon dispersion from given force constants (12 atoms): 2 s on 4 vCPUs (AMD EPYC).", "Together these used 87 vCPU-minutes."]}}